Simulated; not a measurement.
{"material": "amorphous Sc₀.₈Y₀.₂O₁.₅ on monolayer MoS₂", "family": "amorphous insulators on monolayer channels", "design": {"channel": "MoS2", "host": "Sc", "guest": "Y", "share": 0.2, "nitrogen": 0}, "what": "one periodic stack of amorphous Sc₀.₈Y₀.₂O₁.₅ and monolayer MoS₂, with two interfaces", "formula": "Mo12Sc37Y9H8O73S24", "method": "A stack is periodic, with one perfect trigonal prismatic sheet of 12 formula units between the two faces of a film of the insulator. The film was melted and quenched alone by the learned potential PET-MAD, with every mass set to 25 u, and four hydrogens on each face, which extra anions balance (two H₂O in an oxide). Restraints kept it within 21 Å, the anions apart, and each hydrogen on an anion near its face. That potential, with D3's dispersion, laid the sheet on the film and set the stack's height. Then r²SCAN+rVV10 relaxed its atoms for up to about eight steps at Γ, and r²SCAN at one other k-point lined up the sheet and the film's middle by the potentials at their atoms. The insulator's edges are medians over 5 cells of the glass alone, which PET-MAD quenched and r²SCAN relaxed. They are from PBE0 with 1/ε∞ of exact exchange, in one snapshot of PET-MAD's zero-point and 300 K vibrations. The sheet is cut from the 2H crystal, as r²SCAN+rVV10 relaxes that. Its edges are the free sheet's in HSE06, each moved as spin–orbit coupling moves r²SCAN's. The code is our DFT code, but for the crystal, the spin–orbit shifts and the glass's ε∞, which are VASP's. VASP is version 6.6.1, in our patched build r9 for the channel, and our patched build r10 for the permittivity. Stacks and cells of the glass are tested by their structures, with limits of our own, and those that fail are left out of the means. A stack fails if its film flew apart in the melt, if its film is polarised, if it holds a molecule of N₂, or if it partly crystallised. A cell of the glass fails for either of the last two reasons, and also counts as partly crystallised if neighbouring cations' bond-order vectors q₆ overlap by over 0.5 on average. One with a bond between two anions is also run in r²SCAN on 2×2×2 k-points, and fails unless it has a gap of at least 0.5 eV there. Any that fail several tests are counted under only one. The method's own check against measurements was made without these tests. A film counts as polarised if its ions' formal charges, such as −2 for O, add up to a dipole of over 15 e Å, or if its potential varies by over 1 eV with depth. That potential is r²SCAN's at the atoms, less the bulk glass's, averaged over each of six layers 3 Å deep, and without the part that the two surfaces share in the median of this design's films. PET-MAD gives forces in two ways, as the gradient of its energy and by a quicker direct prediction, which needn't agree with it. The glass alone was quenched with the gradient. The stacks, and the glasses in the method's own check against measurements, were quenched with the direct forces.", "check_against_measurements": {"summary": "This method failed its check, against 20 barriers for holes by photoemission on MoS₂ and WS₂ of one or more layers. A change of insulator was 1.31 eV off (root mean square), where 0.5 was allowed and predicting no change gives 1.28. The values were 1.0 eV off, and the worst, one each of TiO₂ and ZnO, 2.5 eV. Three changes of channel on silica were 0.95 eV off, against 0.57. Six conduction edges by internal photoemission were from 0.4 eV too low to 1.4 eV too high. These figures are from before hydrogen was tethered to the anions in the melt. The channel's gap, which the barrier for electrons subtracts, is unchecked, as are the density, the permittivity and the bonds.", "properties": {}}, "caveats": ["A stack has a gap if r²SCAN gives it over 0.3 eV at its one k-point. The others are averaged in, and the mean is unsound if they are the majority.", "By our own rule, a cell is partly crystallised if its cations' strongest Bragg peak is over half a perfect crystal's. Glassy ones have 0.15 to 0.4 of it, and some lie between.", "The hybrid's gaps of these glasses can miss those of real films by about 2 eV either way. Silica's is 9.9 eV against a measured 8.9 (Afanas'ev and Stesmans, 2000).", "The quick quench leaves defects in some films, such as molecules of water, or silicon with under four anions."], "caution": "Some of these results are doubtful; see the notes after them.", "this_stack": {"electron_barrier_ev": 3.435, "hole_barrier_ev": 0.377, "r2scan_gap_at_one_k_point_ev": 1.555}, "mean_of_all_stacks": {"electron_barrier_ev": 3.258, "hole_barrier_ev": 0.554, "percent_with_a_gap": 100.0}, "stacks_in_the_mean": "14 of 16", "partly_crystallised": false, "strongest_bragg_peak_of_the_cations": 0.224, "closest_pair_across_without_hydrogen": {"atoms": "S–O", "angstrom": 2.85}, "hydrogens_on_no_anion": 0, "oxygens_with_two_or_more_hydrogens": 0, "quench_ps": 15.0, "structure_from_learned_potential": {"lattice_angstrom": [[11.0, 0.0, 0.0], [-5.5, 9.526, 0.0], [0.0, 0.0, 23.218]], "sites_fractional": [["Mo", 0.1549, 0.6682, 0.0686], ["S", 0.8205, 0.3322, 0.0022], ["S", 0.8198, 0.3332, 0.1357], ["Mo", 0.3199, 0.9987, 0.0666], ["S", 0.9885, 0.6658, 0.0005], ["S", 0.9887, 0.6692, 0.1347], ["Mo", 0.155, 0.1662, 0.0677], ["S", 0.8223, 0.8348, 0.9991], ["S", 0.8229, 0.8344, 0.1334], ["Mo", 0.3199, 0.4991, 0.0685], ["S", 0.9905, 0.169, 0.0019], ["S", 0.9875, 0.165, 0.135], ["Mo", 0.4861, 0.8347, 0.068], ["S", 0.1539, 0.5009, 0.0029], ["S", 0.1545, 0.5012, 0.136], ["Mo", 0.4872, 0.3328, 0.0674], ["S", 0.1543, 0.0007, 0.9995], ["S", 0.1543, 0.9991, 0.1338], ["Mo", 0.6565, 0.669, 0.0663], ["S", 0.3214, 0.3338, 0.001], ["S", 0.3191, 0.3324, 0.1345], ["Mo", 0.8212, 1.0, 0.0669], ["S", 0.4855, 0.667, 0.0016], ["S", 0.489, 0.668, 0.1339], ["Mo", 0.6542, 0.1659, 0.0678], ["S", 0.3199, 0.8319, 0.0005], ["S", 0.321, 0.8352, 0.1349], ["Mo", 0.8225, 0.5006, 0.0682], ["S", 0.4887, 0.1668, 0.0], ["S", 0.4862, 0.1632, 0.1332], ["Mo", 0.9885, 0.8339, 0.0665], ["S", 0.6558, 0.5004, 0.0002], ["S", 0.6551, 0.5032, 0.1334], ["Mo", 0.9873, 0.333, 0.0692], ["S", 0.6521, 0.9993, 0.0006], ["S", 0.6547, 0.0001, 0.1345], ["O", 0.5296, 0.8863, 0.3271], ["Sc", 0.4278, 0.4909, 0.7216], ["O", 0.5443, 0.5061, 0.5519], ["O", 0.4265, 0.2179, 0.5673], ["O", 0.8357, 0.5517, 0.2548], ["O", 0.2121, 0.8869, 0.7791], ["O", 0.2158, 0.3037, 0.7147], ["O", 0.4021, 0.5838, 0.6453], ["O", 0.0737, 0.3969, 0.3244], ["O", 0.7857, 0.866, 0.6471], ["Sc", 0.9801, 0.2096, 0.7029], ["Y", 0.2685, 0.2407, 0.6235], ["Sc", 0.1988, 0.3439, 0.802], ["O", 0.048, 0.2649, 0.427], ["Sc", 0.5413, 0.5695, 0.3977], ["O", 0.5136, 0.4173, 0.785], ["O", 0.2539, 0.8924, 0.516], ["O", 0.3984, 0.5718, 0.3446], ["O", 0.8233, 0.7745, 0.5005], ["Sc", 0.6869, 0.6203, 0.805], ["O", 0.803, 0.3022, 0.3113], ["O", 0.9723, 0.3614, 0.5322], ["O", 0.8157, 0.5172, 0.7684], ["Sc", 0.6094, 0.3601, 0.6136], ["Sc", 0.1637, 0.815, 0.6304], ["O", 0.2177, 0.5896, 0.4223], ["O", 0.0012, 0.7531, 0.6953], ["Y", 0.6239, 0.6552, 0.6251], ["Sc", 0.5355, 0.0265, 0.4017], ["O", 0.0076, 0.1309, 0.6207], ["Sc", 0.4165, 0.7718, 0.6239], ["O", 0.3347, 0.5541, 0.7853], ["O", 0.4661, 0.1209, 0.7383], ["Y", 0.9275, 0.0031, 0.8305], ["O", 0.719, 0.0175, 0.4057], ["Y", 0.0893, 0.0833, 0.3832], ["O", 0.837, 0.0994, 0.8931], ["O", 0.514, 0.8726, 0.7029], ["O", 0.0385, 0.8665, 0.4063], ["O", 0.7155, 0.9338, 0.806], ["O", 0.2177, 0.3614, 0.5594], ["O", 0.4335, 0.8293, 0.8458], ["Sc", 0.699, 0.371, 0.3778], ["O", 0.5827, 0.4499, 0.3343], ["Sc", 0.7139, 0.8899, 0.334], ["O", 0.263, 0.2754, 0.3501], ["O", 0.9868, 0.6661, 0.485], ["Sc", 0.6563, 0.5365, 0.2587], ["O", 0.9854, 0.395, 0.6848], ["Sc", 0.1684, 0.8502, 0.3505], ["O", 0.6014, 0.825, 0.5726], ["O", 0.7309, 0.406, 0.5392], ["Sc", 0.5723, 0.0797, 0.674], ["O", 0.2319, 0.6932, 0.6689], ["O", 0.9702, 0.4002, 0.8879], ["O", 0.5319, 0.1823, 0.3552], ["O", 0.6253, 0.6743, 0.7293], ["Sc", 0.9228, 0.3997, 0.8052], ["Sc", 0.8499, 0.6908, 0.4263], ["O", 0.1699, 0.6993, 0.3012], ["O", 0.5527, 0.1862, 0.4721], ["O", 0.9499, 0.011, 0.7365], ["Sc", 0.6186, 0.3215, 0.7593], ["O", 0.517, 0.9381, 0.4853], ["O", 0.7233, 0.7551, 0.3873], ["Sc", 0.8675, 0.6279, 0.5559], ["Sc", 0.3285, 0.769, 0.4771], ["O", 0.0853, 0.5983, 0.7917], ["Sc", 0.528, 0.3543, 0.4938], ["O", 0.0097, 0.6015, 0.6032], ["Sc", 0.9724, 0.5265, 0.298], ["O", 0.2274, 0.0328, 0.3207], ["Sc", 0.2705, 0.0704, 0.7497], ["O", 0.6757, 0.7377, 0.2642], ["O", 0.6944, 0.3133, 0.6797], ["O", 0.8902, 0.7869, 0.8242], ["O", 0.9124, 0.5583, 0.3742], ["O", 0.8127, 0.3037, 0.4281], ["O", 0.474, 0.3817, 0.6642], ["O", 0.7598, 0.5648, 0.6324], ["O", 0.4966, 0.692, 0.461], ["O", 0.2928, 0.6518, 0.5495], ["Sc", 0.0735, 0.8959, 0.5013], ["Y", 0.307, 0.7461, 0.763], ["Sc", 0.3917, 0.5349, 0.5214], ["O", 0.0188, 0.8482, 0.5851], ["Sc", 0.0396, 0.2102, 0.5154], ["Sc", 0.9852, 0.9308, 0.6617], ["Y", 0.6308, 0.0368, 0.8522], ["O", 0.8249, 0.0743, 0.5189], ["O", 0.7083, 0.2434, 0.8125], ["Sc", 0.3995, 0.2306, 0.3155], ["O", 0.7653, 0.0885, 0.6846], ["Sc", 0.7744, 0.0201, 0.6012], ["O", 0.6463, 0.1265, 0.5868], ["Sc", 0.2346, 0.4179, 0.3888], ["Sc", 0.6746, 0.8697, 0.4826], ["O", 0.9969, 0.2615, 0.7911], ["Sc", 0.7537, 0.2369, 0.5146], ["Sc", 0.3456, 0.7183, 0.3418], ["O", 0.1107, 0.0865, 0.4834], ["O", 0.487, 0.3318, 0.2391], ["O", 0.9117, 0.0596, 0.3301], ["Y", 0.127, 0.4878, 0.6093], ["Sc", 0.8924, 0.5222, 0.6797], ["Sc", 0.8812, 0.2042, 0.3715], ["O", 0.3898, 0.9466, 0.6209], ["O", 0.2268, 0.4105, 0.8863], ["O", 0.2023, 0.0337, 0.6683], ["Sc", 0.7051, 0.8924, 0.7244], ["O", 0.3281, 0.8636, 0.3965], ["O", 0.3855, 0.415, 0.4519], ["O", 0.6009, 0.6404, 0.8723], ["Y", 0.4129, 0.6325, 0.8756], ["Y", 0.006, 0.4945, 0.4545], ["O", 0.1877, 0.1446, 0.8231], ["O", 0.67, 0.4953, 0.4373], ["Sc", 0.4447, 0.0473, 0.5415], ["Sc", 0.0094, 0.7292, 0.7807], ["H", 0.0912, 0.3538, 0.2916], ["H", 0.6373, 0.7599, 0.2311], ["H", 0.4621, 0.289, 0.2016], ["H", 0.7334, 0.2532, 0.282], ["H", 0.8881, 0.1994, 0.902], ["H", 0.9761, 0.4733, 0.9124], ["H", 0.1366, 0.4034, 0.8966], ["H", 0.235, 0.153, 0.8592]]}, "structure_after_r2scan": {"lattice_angstrom": [[11.0, 0.0, 0.0], [-5.5, 9.526, 0.0], [0.0, 0.0, 23.218]], "sites_fractional": [["Mo", 0.1477, 0.6763, 0.0669], ["S", 0.8146, 0.3421, 0.9994], ["S", 0.8136, 0.3422, 0.1341], ["Mo", 0.3132, 0.0076, 0.0653], ["S", 0.9813, 0.6745, 0.9985], ["S", 0.981, 0.6772, 0.1335], ["Mo", 0.1485, 0.1762, 0.0665], ["S", 0.8146, 0.8433, 0.9973], ["S", 0.8157, 0.8435, 0.1324], ["Mo", 0.3137, 0.508, 0.067], ["S", 0.9836, 0.178, 0.9998], ["S", 0.9806, 0.1746, 0.1338], ["Mo", 0.4798, 0.843, 0.0666], ["S", 0.148, 0.5097, 0.0005], ["S", 0.1474, 0.5092, 0.1346], ["Mo", 0.4814, 0.343, 0.0664], ["S", 0.1476, 0.01, 0.998], ["S", 0.1471, 0.0077, 0.1329], ["Mo", 0.6493, 0.6772, 0.0652], ["S", 0.3156, 0.3427, 0.9994], ["S", 0.3134, 0.3418, 0.1338], ["Mo", 0.8148, 0.0093, 0.0654], ["S", 0.4795, 0.6756, 0.9997], ["S", 0.4822, 0.6765, 0.1333], ["Mo", 0.6485, 0.1756, 0.0659], ["S", 0.3132, 0.8409, 0.9986], ["S", 0.3139, 0.8433, 0.1339], ["Mo", 0.8151, 0.5092, 0.0666], ["S", 0.4814, 0.1763, 0.9984], ["S", 0.4802, 0.172, 0.1317], ["Mo", 0.9807, 0.8424, 0.0651], ["S", 0.6486, 0.5092, 0.9987], ["S", 0.6494, 0.5121, 0.1329], ["Mo", 0.9808, 0.3424, 0.067], ["S", 0.6457, 0.0079, 0.9986], ["S", 0.6487, 0.0092, 0.1333], ["O", 0.5281, 0.8794, 0.328], ["Sc", 0.4331, 0.4901, 0.7221], ["O", 0.5432, 0.5017, 0.5531], ["O", 0.4297, 0.2155, 0.568], ["O", 0.8357, 0.5456, 0.2527], ["O", 0.2144, 0.888, 0.7779], ["O", 0.2213, 0.2992, 0.7161], ["O", 0.4059, 0.5803, 0.6462], ["O", 0.0724, 0.3942, 0.3271], ["O", 0.79, 0.864, 0.6466], ["Sc", 0.9835, 0.206, 0.7034], ["Y", 0.275, 0.2424, 0.624], ["Sc", 0.2047, 0.3411, 0.8025], ["O", 0.0488, 0.259, 0.4278], ["Sc", 0.5428, 0.5669, 0.3989], ["O", 0.5166, 0.4176, 0.7871], ["O", 0.2562, 0.8882, 0.519], ["O", 0.3992, 0.5667, 0.345], ["O", 0.8244, 0.769, 0.5014], ["Sc", 0.6916, 0.6205, 0.8061], ["O", 0.8028, 0.2969, 0.3126], ["O", 0.9747, 0.3595, 0.5326], ["O", 0.8192, 0.5193, 0.7681], ["Sc", 0.6137, 0.3566, 0.6141], ["Sc", 0.1695, 0.8156, 0.6291], ["O", 0.2215, 0.5853, 0.4239], ["O", 0.0047, 0.7519, 0.6952], ["Y", 0.6279, 0.6536, 0.6248], ["Sc", 0.5341, 0.0206, 0.4012], ["O", 0.0106, 0.1311, 0.621], ["Sc", 0.4199, 0.7689, 0.6249], ["O", 0.3365, 0.5528, 0.7846], ["O", 0.4705, 0.1195, 0.7396], ["Y", 0.9317, 0.0049, 0.8294], ["O", 0.7188, 0.0119, 0.4059], ["Y", 0.091, 0.0794, 0.3843], ["O", 0.8349, 0.0984, 0.8933], ["O", 0.5178, 0.8702, 0.7039], ["O", 0.0409, 0.8632, 0.4069], ["O", 0.7188, 0.93, 0.8056], ["O", 0.2195, 0.3598, 0.5603], ["O", 0.4358, 0.8307, 0.8453], ["Sc", 0.6963, 0.3632, 0.3818], ["O", 0.5832, 0.4434, 0.336], ["Sc", 0.7148, 0.8865, 0.3347], ["O", 0.2646, 0.2709, 0.3509], ["O", 0.9904, 0.6631, 0.485], ["Sc", 0.657, 0.5324, 0.2614], ["O", 0.9894, 0.3953, 0.6899], ["Sc", 0.1693, 0.8467, 0.3506], ["O", 0.6031, 0.824, 0.5732], ["O", 0.7322, 0.4035, 0.539], ["Sc", 0.5761, 0.0781, 0.6748], ["O", 0.2343, 0.6911, 0.6692], ["O", 0.9726, 0.3987, 0.8862], ["O", 0.5342, 0.1766, 0.3536], ["O", 0.6307, 0.6723, 0.7297], ["Sc", 0.9289, 0.3984, 0.801], ["Sc", 0.8511, 0.6871, 0.4268], ["O", 0.1665, 0.6917, 0.3027], ["O", 0.5542, 0.1862, 0.4704], ["O", 0.9538, 0.0088, 0.7361], ["Sc", 0.6216, 0.323, 0.7585], ["O", 0.5193, 0.9378, 0.4859], ["O", 0.7253, 0.7514, 0.3875], ["Sc", 0.8696, 0.6241, 0.5557], ["Sc", 0.3312, 0.7657, 0.4783], ["O", 0.089, 0.6001, 0.7938], ["Sc", 0.5276, 0.3516, 0.495], ["O", 0.0117, 0.5981, 0.604], ["Sc", 0.9684, 0.5192, 0.2997], ["O", 0.2299, 0.0296, 0.3205], ["Sc", 0.2742, 0.0724, 0.7487], ["O", 0.6735, 0.7319, 0.2639], ["O", 0.6999, 0.3116, 0.6802], ["O", 0.8934, 0.7884, 0.8248], ["O", 0.908, 0.552, 0.3752], ["O", 0.8149, 0.299, 0.4294], ["O", 0.4801, 0.3774, 0.6668], ["O", 0.7618, 0.5619, 0.6322], ["O", 0.4972, 0.6909, 0.4613], ["O", 0.2955, 0.6496, 0.5512], ["Sc", 0.0768, 0.8918, 0.5015], ["Y", 0.3075, 0.7461, 0.7621], ["Sc", 0.3915, 0.5318, 0.5222], ["O", 0.0205, 0.8435, 0.5852], ["Sc", 0.0418, 0.2069, 0.5167], ["Sc", 0.9893, 0.927, 0.661], ["Y", 0.6327, 0.0367, 0.8471], ["O", 0.8265, 0.0722, 0.5192], ["O", 0.716, 0.2458, 0.8103], ["Sc", 0.4005, 0.2268, 0.3157], ["O", 0.7691, 0.0865, 0.6851], ["Sc", 0.7774, 0.0181, 0.6016], ["O", 0.6487, 0.1265, 0.5874], ["Sc", 0.2362, 0.4126, 0.3903], ["Sc", 0.6749, 0.8687, 0.4832], ["O", 0.0022, 0.2559, 0.7921], ["Sc", 0.7573, 0.2355, 0.5151], ["Sc", 0.3437, 0.7112, 0.343], ["O", 0.113, 0.0829, 0.4843], ["O", 0.4851, 0.3343, 0.2389], ["O", 0.9133, 0.0557, 0.3307], ["Y", 0.1283, 0.4855, 0.6105], ["Sc", 0.8956, 0.524, 0.6801], ["Sc", 0.882, 0.1991, 0.3728], ["O", 0.3947, 0.9446, 0.6218], ["O", 0.2276, 0.4132, 0.8871], ["O", 0.2067, 0.0322, 0.6672], ["Sc", 0.7089, 0.8891, 0.7238], ["O", 0.3273, 0.8585, 0.3977], ["O", 0.3862, 0.4128, 0.4527], ["O", 0.6033, 0.6408, 0.8739], ["Y", 0.4155, 0.6335, 0.8729], ["Y", 0.0083, 0.4911, 0.4545], ["O", 0.193, 0.143, 0.8236], ["O", 0.6701, 0.493, 0.4388], ["Sc", 0.4485, 0.0455, 0.5421], ["Sc", 0.0126, 0.7304, 0.7811], ["H", 0.0849, 0.3456, 0.295], ["H", 0.6116, 0.7421, 0.2374], ["H", 0.4651, 0.2889, 0.2021], ["H", 0.7227, 0.244, 0.288], ["H", 0.887, 0.2, 0.8986], ["H", 0.9898, 0.4828, 0.9059], ["H", 0.1352, 0.4064, 0.8933], ["H", 0.241, 0.1482, 0.8592]]}, "definitions": "The barrier for holes is the channel's valence edge less the insulator's, and that for electrons is the insulator's conduction edge less the channel's. By our own rule, the glass's valence edge passes over one filled level for every 20 anions, which in oxides usually puts it 0.2 to 0.7 eV under the highest, and with nitrogen can put it further. Its conduction edge passes over up to as many empty levels that are spread over fewer than ten atoms.", "notes_on_the_results": {"caveats": ["The barriers rest on the dipoles of the film's faces, which the potential and the assumed amount of hydrogen set, and the standard errors leave that out. The potential feels no long-range field, and nothing keeps a film unpolarised. So a stack's barriers are for the film's middle, between faces whose own can differ by up to 1 eV in the stacks that count. An insulator that is grown on a sheet may meet it quite differently, and its screening of the sheet's gap isn't included."]}, "run_times": ["r²SCAN and HSE06 on the channel in our DFT code, 2 runs (3 to 12 atoms): 8 to 30 s each on 16 vCPUs (AMD EPYC, Intel Xeon).", "melt and quench of the film with PET-MAD, 16 runs (127 atoms): 1,062 to 2,477 s each on 4 vCPUs (AMD EPYC, Intel Xeon).", "relaxation of the sheet on the film with PET-MAD and D3, 16 runs (163 atoms): 277 to 875 s each on 4 vCPUs (AMD EPYC, Intel Xeon).", "r²SCAN+rVV10 relaxation of the stack in our DFT code, 16 runs (163 atoms): 62 to 233 s each on 16 vCPUs (AMD EPYC, Intel Xeon).", "melt, quench and vibrations of the glass with PET-MAD, on its energy's gradient, 6 runs (100 atoms): 3,482 to 4,461 s each on 4 vCPUs (AMD EPYC).", "r²SCAN relaxation of the glass in our DFT code, 6 runs (100 atoms): 92 to 617 s each on 16 vCPUs (AMD EPYC, Intel Xeon).", "levels of the glass in our DFT code, once with HSE06 and twice with dielectric-dependent PBE0, 6 runs (100 atoms): 216 to 330 s each on 16 vCPUs (AMD EPYC, Intel Xeon)."]}